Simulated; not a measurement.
{"formula": "CoNb4S8", "space_group": "P6_3/mmc", "property": "electric field gradients and quadrupole couplings", "method": {"name": "r²SCAN", "program": "dft", "known_error": "In our tests on 74 crystals, none a known magnet or with a U, 83 quadrupole couplings lay typically 10% from the measured ones, but small ones can be far off, and in four salts with nearly degenerate d orbitals Fe's Mössbauer splittings were mostly 1.6 to 3 times too large."}, "notes": ["The gradients are for atoms at rest. Vzz is the tensor's principal value of largest size. A coupling is the size of eQVzz/h, for the isotope's tabulated quadrupole moment Q (Stone, IAEA, INDC(NDS)-0833, 2021). A site's number counts its element's sites in the structure's order.", "The gradients are those of the magnetic state, whose order, uneven filling of the orbitals or slight distortion can give a site a gradient or an asymmetry that the structure's symmetry forbids. Where it makes a site's atoms differ, the largest is given. An NQR line leaves out the hyperfine field of that order, which would split it.", "The remaining notes are on the crystal's structure and ground state.", "Without a U, r²SCAN can turn an insulating sulfide or selenide with moments into a metal, as r²SCAN did GaV₄S₈ in our tests, though most such metals had no gap in HSE06 either.", "r²SCAN can give a metal moments that are too large, or that the real one lacks, and can choose the wrong order."], "caution": "Some of these results are doubtful; see the notes after them.", "structure": {"cell": {"a": 6.693, "c": 11.975}, "sites": [["Co", "2a", 0, 0, 0], ["Nb", "2b", 0, 0, 0.25], ["Nb", "6h", 0.4929, 0.9858, 0.25], ["S", "4f", "1/3", "2/3", 0.1166], ["S", "12k", 0.1667, 0.3334, 0.621]], "relaxed_in": "r²SCAN", "starting_structure": "a calculated one from the Materials Project"}, "values": {"sites": {"Co": {"Vzz_1e21_V_per_m2": 4.43, "asymmetry": 0.0, "isotope": "59Co", "quadrupole_coupling_size_MHz": 45.0, "highest_NQR_line_MHz": 9.63}, "Nb1": {"Vzz_1e21_V_per_m2": -3.63, "asymmetry": 0.0, "Vzz_axis": "along c", "isotope": "93Nb", "quadrupole_coupling_size_MHz": 28.1, "highest_NQR_line_MHz": 4.69}, "Nb2": {"Vzz_1e21_V_per_m2": -4.71, "asymmetry": 0.68, "Vzz_axis": "along c", "isotope": "93Nb", "quadrupole_coupling_size_MHz": 36.4, "highest_NQR_line_MHz": 5.84}, "S1": {"Vzz_1e21_V_per_m2": -1.93, "asymmetry": 0.0, "isotope": "33S", "quadrupole_coupling_size_MHz": 3.24, "highest_NQR_line_MHz": 1.62}, "S2": {"Vzz_1e21_V_per_m2": 3.3, "asymmetry": 0.75, "isotope": "33S", "quadrupole_coupling_size_MHz": 5.53, "highest_NQR_line_MHz": 3.01}}}, "ground_state": {"method": "r²SCAN", "program": "dft", "energy_above_hull_meV_per_atom": 0, "magnetic_order": "antiferromagnetic"}, "notes_on_the_results": {"notes": ["By Löwdin's projections, Nb1's d orbitals hold 4.15 electrons, and dxy + dx²−y² − (dxz + dyz)/2 − dz² is +0.01, with z along the axis of Vzz; Nb2's d orbitals hold 4.11 electrons, and dxy + dx²−y² − (dxz + dyz)/2 − dz² is +0.03, with z along the axis of Vzz. These counts move charge from anions to cations, so they compare only between sites with like neighbours, and to about 0.03 electron. A positive imbalance makes Vzz more positive, but uneven p orbitals, which aren't counted, often outweigh it.", "At Co, S1 and S2, a coarser mesh of k-points may change the gradient by up to a quarter, or by 0.04 × 10²¹ V/m² where it is small."]}, "run_times": {"this_property": ["r²SCAN single point with electric field gradients, 2 runs (26 atoms, spin-polarised): 41 s (144 k-points) and 49 s (320 k-points) on 16 vCPUs (AMD EPYC).", "r²SCAN single point (26 atoms, 320 k-points, spin-polarised): 78 s on 16 vCPUs (AMD EPYC).", "Together these used 45 vCPU-minutes."]}}